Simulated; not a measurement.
{"formula": "RbLiHg2Cl6", "space_group": "R-3", "property": "orbital make-up of the electronic states", "method": {"name": "r²SCAN+rVV10, with Löwdin's projections of the states", "program": "our DFT code", "known_error": "In our tests on 61 crystals, our DFT code and VASP agreed within 0.05 eV on a centre and 1 point on a share nine times in ten, but another choice of orbitals often changes a share by 10 to 60% of itself, and typically moves a centre by 0.1 eV, or by 0.3 for an early metal's d and 0.7 for a metal's p."}, "notes": ["Our DFT code projects the states on free atoms' orbitals, made orthogonal by Löwdin's method, and our own script averages over energy, so counts and shares are approximate.", "A shell's centre is the mean energy of the middle 80% of its filled states, over all its element's atoms, and its marks are the means around their 10% and 90% points. Its count includes its share of the bonds, so a formally empty shell has one too.", "Energies are from the valence-band top, and states are counted down to −17 eV. A shell may have gaps between its marks, so its centre is a mean and needn't be a level. Weight in a distant band can pull a mark far out, and the centre too.", "The shares of the highest filled and the lowest empty state are means over any states that are degenerate with them. Those within 0.3 eV can differ, since a flatter band nearby can outweigh that state.", "These states are calculated without spin–orbit coupling, which would split Hg 5d and Rb 4p.", "The remaining notes are on the crystal's structure and ground state.", "The gap of a halide in r²SCAN+rVV10 is typically 25 to 35% too narrow, by our tests."], "caution": "Some of these results are doubtful; see the notes after them.", "values": {"filled_shells": {"Rb 4p": {"electrons_per_atom": 6.0, "centre_eV": -8.87, "lower_mark_eV": -8.9, "upper_mark_eV": -8.9}, "Hg 5d": {"electrons_per_atom": 10.0, "centre_eV": -5.03, "lower_mark_eV": -5.4, "upper_mark_eV": -3.1}, "Cl 3p": {"electrons_per_atom": 5.6, "centre_eV": -1.51, "lower_mark_eV": -3.8, "upper_mark_eV": -0.2}}, "shares_within_0.3_eV_of_the_valence_band_top_percent": {"Cl 3p": 86, "Hg 5d": 13, "the rest": 1}, "shares_within_0.3_eV_of_the_conduction_band_bottom_percent": {"Cl 3p": 29, "the rest": 70}, "shares_of_the_highest_filled_state_percent": {"Cl 3p": 87, "Hg 5d": 13}, "shares_of_the_lowest_empty_state_percent": {"Cl 3p": 25, "the rest": 75}}, "structure": {"cell": {"a": 6.6, "c": 23.373}, "sites": [["Rb", "3a", 0, 0, 0], ["Li", "3b", 0, 0, 0.5], ["Hg", "6c", 0, 0, 0.1728], ["Cl", "18f", 0.0078, 0.3251, 0.5629]], "relaxed_in": "r²SCAN+rVV10", "starting_structure": "a calculated one from the Alexandria database"}, "ground_state": {"method": "r²SCAN+rVV10", "program": "our DFT code", "energy_above_hull_meV_per_atom": 47, "magnetic_order": "none"}, "notes_on_the_results": {"notes": ["The highest energy at which Rb 4p holds most of the states is −8.85 eV, and the next band begins 3.40 eV above that.", "The rest of the states lies in shells that aren't named, such as most elements' outer s, or in no orbital, as between the atoms. At the conduction-band bottom it is so large that the named shells are a poor description. Most metals' empty p shells aren't projected on, so their neighbours' counts and shares take in part of that weight.", "The remaining notes are on the crystal's structure and ground state.", "The crystal's relaxation began in space group P-1 with 10 atoms in the primitive cell, and ended within 0.03 Å of the higher symmetry of space group R-3."]}, "run_times": {"this_property": ["Our DFT code, r²SCAN+rVV10 single point with density of states (10 atoms, 100 k-points, 700-point k-mesh for the density of states): 60 s on 16 vCPUs (Intel Xeon)."]}}